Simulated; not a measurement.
{"formula": "Cu2Al2Te3Se", "space_group": "C2", "property": "point defect", "of": {"defect": "N on Se's site"}, "method": {"name": "HSE06 supercell at one k-point, with the atoms held where r²SCAN+rVV10 left them after a search in PBEsol, and corrected for its size", "program": "VASP 6.6.1, with our DFT code for the band gap and the permittivities, and pydefect 0.10.1 for the correction", "known_error": "Only two deep acceptors' levels were checked, which were 0.06 and 0.13 eV deeper than measured."}, "notes": ["Charges from +1 to −1 were calculated, in a supercell of 48 atoms whose images lie 11.0 Å apart. There, at one mean-value k-point, away from Γ, VASP relaxed ten defect structures with PBEsol, and then, with r²SCAN+rVV10, the best at each charge that the defect held. A relaxation stops, often at its first step in the second functional, once it is predicted to gain under 4 meV more in the first or 8 meV in the second, and that gain is counted. One that runs out of steps may have up to 50 meV left. The size correction (after Kumagai and Oba) uses a static permittivity of 9.7 to 10.1 by axis.", "Only the nearest neighbours are listed, so longer bonds may be left out.", "A shallow level's depth isn't the hybrid's own, since the model takes its mass and permittivity from the study in r²SCAN.", "The remaining notes are on the crystal's structure and ground state.", "r²SCAN+rVV10 puts Cu's and Ag's filled d levels too high, so such a compound's gap is typically 0.6 to 1.1 eV too narrow, and can close."], "caution": "Some of these results are doubtful; see the notes after them.", "structure": {"cell": {"a": 13.076, "b": 5.901, "c": 5.909, "beta": 116.39}, "sites": [["Cu", "4c", 0.1195, 0, 0.8569], ["Al", "4c", 0.1204, 0.474, 0.3827], ["Te", "2a", 0, 0.7421, 0], ["Te", "4c", 0.2498, 0.7359, 0.7594], ["Se", "2b", 0, 0.236, 0.5]], "relaxed_in": "r²SCAN+rVV10", "starting_structure": "a calculated one from the Open Quantum Materials Database"}, "values": {"host_band_gap_eV": 2.05, "stable_charges": [0, -1], "transition_levels": [{"charges": "0/-1", "above_valence_band_eV": 0.06, "below_conduction_band_eV": 1.99, "kind": "shallow acceptor"}]}, "ground_state": {"method": "r²SCAN+rVV10", "program": "our DFT code", "energy_above_hull_meV_per_atom": 13, "magnetic_order": "none"}, "notes_on_the_results": {"notes": ["VASP then ran HSE06 on two of the defect's structures and on the perfect cell, with the atoms held. Those are the states that were stable in r²SCAN or might become so, and the hybrid hasn't tested any other charge. The valence-band top is the perfect cell's highest level, moved by r²SCAN's step from its k-point to the true top, and the gap of 2.0 eV is HSE06's by our DFT code. These values leave out spin–orbit coupling, which narrows the ground state's gap by 0.10 eV.", "As the Fermi level rises through the gap, the defect's charge goes from 0 to −1. (0/−1) is shallow: no deeper state of its hole was found, and a hydrogen-like model with a calculated band mass of 0.43 free-electron masses binds it by roughly 0.06 eV. No positive state was found to be stable in the gap.", "Counting from the valence-band top, the study from r²SCAN+rVV10's energies, in the same gap, has (0/−1) shallow, about 0.06 eV from the valence-band top by a hydrogen-like model.", "At a charge of −1, it has 2 Al at 1.83 Å and 2 Cu at 2.00 Å, where Se had 2 Cu at 2.43 Å and 2 Al at 2.43 Å, and lies 0.3 Å off the site.", "In HSE06 some of the charge is in a band at a charge of 0, so that state is left out.", "At a charge of −1 at least one starting structure didn't settle, or rearranged the whole cell, and is left out.", "These further numbers aren't settled. A state at a charge of 0 isn't counted, since some of the charge is in a band. If it is counted, then by HSE06's own states, at 0 and −1, (0/−1) lies 0.02 eV above the valence-band top. The energy of so spread a hole depends on the cell. At its one k-point, the perfect crystal's highest filled level lies 0.20 eV below the valence-band top, and the hole gains up to 0.11 eV by exchange with itself."]}, "run_times": {"this_property": ["Our DFT code, r²SCAN single point, 2 runs (8 atoms): 12 s (48 k-points) and 21 s (200 k-points) on 4 vCPUs (AMD EPYC).", "Our DFT code, r²SCAN single point with band energies, 3 runs (8 atoms): from 11 s (48 k-points, bands at 20 k-points) to 24 s (48 k-points, bands at 106 k-points) on 4 vCPUs (AMD EPYC), summing to 57 s.", "Our DFT code, HSE06 single point with band energies (8 atoms, 75 k-points, bands at 3 k-points): 2.0 min on 16 vCPUs (AMD EPYC).", "Our DFT code, r²SCAN DFPT Γ-point phonons, permittivity and Born charges with their ground state (8 atoms, 128 k-points, further k-points of its own for the field's response): 1.7 min on 16 vCPUs (AMD EPYC).", "pydefect, finite-size charge corrections, 10 runs: 2 to 3 s each on 4 vCPUs, summing to 25 s.", "Its runs, timed or not, include those on the perfect crystal, and the semilocal search for the defect's structures."]}}